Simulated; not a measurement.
{"formula": "K2SrCdBiSb", "space_group": "Pmc2_1", "property": "orbital make-up of the electronic states", "method": {"name": "r²SCAN+rVV10, with Löwdin's projections of the states", "program": "our DFT code", "known_error": "In our tests on 61 crystals, our DFT code and VASP agreed within 0.05 eV on a centre and 1 point on a share nine times in ten, but another choice of orbitals often changes a share by 10 to 60% of itself, and typically moves a centre by 0.1 eV, or by 0.3 for an early metal's d and 0.7 for a metal's p."}, "notes": ["Our DFT code projects the states on free atoms' orbitals, made orthogonal by Löwdin's method, and our own script averages over energy, so counts and shares are approximate.", "A shell's centre is the mean energy of the middle 80% of its filled states, over all its element's atoms, and its marks are the means around their 10% and 90% points. Its count includes its share of the bonds, so a formally empty shell has one too.", "In our tests against measurement (in arXiv:1505.05245 and arXiv:2007.11150), r²SCAN put the d states of Zn and Cd 1.6 to 3.2 eV too high.", "Energies are from the valence-band top, and states are counted down to −17 eV. A shell may have gaps between its marks, so its centre is a mean and needn't be a level. Weight in a distant band can pull a mark far out, and the centre too.", "The shares of the highest filled and the lowest empty state are means over any states that are degenerate with them. Those within 0.3 eV can differ, since a flatter band nearby can outweigh that state.", "The empty d shell of Sr is projected on for the shares, and not for the counts.", "The d shell of Sr is wide enough to take in part of the neighbours' states, so its weight in the filled states can be too high.", "These states are calculated without spin–orbit coupling, which would split Bi 6p and Sb 5p, and could mix or swap the make-up of the band edges.", "The remaining notes are on the crystal's structure and ground state.", "The ground state's two gaps alone don't show whether spin–orbit coupling has inverted the bands.", "Without spin–orbit coupling, the gap in r²SCAN+rVV10 of a compound of Pb, Bi or Po can be far wider than the real one, as it is in PbTe and Bi₂Te₃.", "With spin–orbit coupling a gap in r²SCAN+rVV10 is usually too narrow, unless the bands are inverted, so it needn't be nearer the real one than the gap without."], "caution": "Some of these results are doubtful; see the notes after them.", "structure": {"cell": {"a": 4.99, "b": 9.947, "c": 8.213}, "sites": [["K", "2a", 0, 0.1663, 0], ["K", "2b", 0.5, 0.0769, 0.3084], ["Sr", "2a", 0, 0.4554, 0.3415], ["Cd", "2b", 0.5, 0.327, 0.6892], ["Bi", "2a", 0, 0.1812, 0.5865], ["Sb", "2b", 0.5, 0.3918, 0.0564]], "relaxed_in": "r²SCAN+rVV10", "starting_structure": "a calculated one from the Open Quantum Materials Database"}, "values": {"filled_shells": {"K 3p": {"electrons_per_atom": 6.0, "centre_eV": -15.07, "lower_mark_eV": -15.4, "upper_mark_eV": -14.8}, "Cd 4d": {"electrons_per_atom": 10.0, "centre_eV": -8.73, "lower_mark_eV": -9.1, "upper_mark_eV": -8.4}, "Bi 6s": {"electrons_per_atom": 1.8, "centre_eV": -10.15, "lower_mark_eV": -10.4, "upper_mark_eV": -8.1}, "Bi 6p": {"electrons_per_atom": 4.7, "centre_eV": -1.31, "lower_mark_eV": -3.1, "upper_mark_eV": -0.6}, "Sb 5s": {"electrons_per_atom": 1.8, "centre_eV": -8.51, "lower_mark_eV": -9.2, "upper_mark_eV": -6.6}, "Sb 5p": {"electrons_per_atom": 4.8, "centre_eV": -1.46, "lower_mark_eV": -3.3, "upper_mark_eV": -0.6}}, "shares_within_0.3_eV_of_the_valence_band_top_percent": {"Bi 6p": 45, "Sb 5p": 43, "Sr 4d": 6, "Cd 4d": 1, "the rest": 5}, "shares_within_0.3_eV_of_the_conduction_band_bottom_percent": {"Bi 6p": 14, "Bi 6s": 12, "Sb 5p": 9, "Sr 4d": 9, "Sb 5s": 4, "the rest": 51}, "shares_of_the_highest_filled_state_percent": {"Sb 5p": 47, "Bi 6p": 43, "Sr 4d": 5, "Cd 4d": 1, "the rest": 3}, "shares_of_the_lowest_empty_state_percent": {"Bi 6s": 15, "Bi 6p": 8, "Sr 4d": 7, "Sb 5s": 6, "Sb 5p": 6, "the rest": 58}}, "ground_state": {"method": "r²SCAN+rVV10", "program": "our DFT code", "energy_above_hull_meV_per_atom": 0, "magnetic_order": "none"}, "notes_on_the_results": {"notes": ["The highest energy at which K 3p holds most of the states is −14.78 eV, and the next band begins 4.35 eV above that.", "At the conduction-band bottom the band is so light that few k-points lie near it, so the shares within 0.3 eV of it may be off by 10 points.", "The rest of the states lies in shells that aren't named, such as most elements' outer s, or in no orbital, as between the atoms. At the conduction-band bottom it is so large that the named shells are a poor description. Most metals' empty p shells aren't projected on, so their neighbours' counts and shares take in part of that weight."]}, "run_times": {"this_property": ["Our DFT code, r²SCAN+rVV10 single point with density of states, 2 runs (12 atoms, 72 k-points, 462-point k-mesh for the density of states): 40 to 82 s each on 16 vCPUs.", "Of these, the runs added for the analysis of the shells (methods run: r²SCAN+rVV10) used 22 vCPU-minutes.", "Of these, the runs added for the analysis of the band edges (methods run: r²SCAN+rVV10) used 11 vCPU-minutes.", "A calculation may also rest on runs that weren't added for it."]}}